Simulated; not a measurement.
{"formula": "VNi4Pd2", "space_group": "P1", "property": "magnetic ground state among collinear orders", "method": {"name": "r²SCAN", "program": "dft", "known_error": "On metals of V to Ni other than oxides and halides in our tests, it told rightly whether a magnet has a net moment or is an antiferromagnet in 82 of 96, made strong magnets' net moments 14% too large on average, and gave moments to 13 of 22 that have no magnetic order. Its competing phases and elements may have used any of our builds. Put on one zero, their energies agreed within 0.13 meV per atom in nine of ten, but about one magnetic run in fifty ended in another state."}, "notes": ["The moments are spins alone, and a site's is that within a sphere whose radius is about 0.4 of its atom's shortest bond.", "A label such as V1 counts that element's sites, in the structure's order.", "Moments that are too large can reverse the polarisation's sign, as they do in iron.", "In our tests r²SCAN made most magnetic metals' net moments too large, a few by over half. A weak moment can be several times too large, and even a large one may not be real."], "caution": "Some of these results are doubtful; see the notes after them.", "structure": {"cell": {"a": 5.209, "b": 5.693, "c": 6.813, "alpha": 114.72, "beta": 100.65, "gamma": 103.26}, "sites": [["V", "1a", 0, 0, 0], ["V", "1a", 0.3489, 0.8638, 0.5768], ["Ni", "1a", 0.1316, 0.1113, 0.4127], ["Ni", "1a", 0.1968, 0.7069, 0.1335], ["Ni", "1a", 0.2877, 0.2672, 0.8538], ["Ni", "1a", 0.4969, 0.9906, 0.9929], ["Ni", "1a", 0.722, 0.6971, 0.1304], ["Ni", "1a", 0.7863, 0.2588, 0.863], ["Ni", "1a", 0.8816, 0.8625, 0.5759], ["Ni", "1a", 0.925, 0.4269, 0.2724], ["Pd", "1a", 0.0741, 0.5577, 0.7076], ["Pd", "1a", 0.4261, 0.4297, 0.2799], ["Pd", "1a", 0.5785, 0.5717, 0.7175], ["Pd", "1a", 0.6369, 0.108, 0.4173]], "relaxed_in": "r²SCAN", "starting_structure": "a calculated one from the Alexandria database"}, "values": {"magnetic_order": "ferrimagnetic", "kind_of_order_is_decided_in_this_method": false, "net_moment_μB_per_formula_unit": 1.36, "magnetisation_T": 0.19, "site_moments_μB": {"V1": -0.42, "V2": -0.33, "Ni1": 0.48, "Ni2": 0.63, "Ni3": 0.26, "Ni4": 0.35, "Ni5": 0.65, "Ni6": 0.39, "Ni7": 0.38, "Ni8": 0.52, "Pd1": 0.07, "Pd2": 0.07, "Pd3": 0.06, "Pd4": 0.09}, "spin_polarisation_at_fermi_level_percent": -31, "list_of_orders": [{"order": "the ground state's order (spins opposed in all of the Ni6–V1 pairs at 2.41 Å, all of the Ni3–V2 pairs at 2.42 Å, none of the Ni6–Ni7 pairs at 2.52 Å, none of the Ni1–Ni3 pairs at 2.65 Å and none of the Ni1–Ni8 pairs at 2.69 Å)", "energy_meV_per_magnetic_atom": 0}, {"order": "spins opposed in all of the Ni3–V2 pairs at 2.42 Å, none of the Ni6–Ni7 pairs at 2.52 Å, none of the Ni1–Ni3 pairs at 2.65 Å and all of the Ni1–Ni8 pairs at 2.69 Å (0.3 μB on only half of the V and 0.2 to 0.6 μB on only 7/8 of the Ni)", "energy_meV_per_magnetic_atom": 3.8}, {"order": "spins opposed in all of the Ni6–V1 pairs at 2.41 Å, all of the Ni1–Ni3 pairs at 2.65 Å and none of the Ni1–Ni8 pairs at 2.69 Å (0.4 μB on only half of the V and 0.2 to 0.6 μB on only 7/8 of the Ni)", "energy_meV_per_magnetic_atom": 3.8}]}, "ground_state": {"method": "r²SCAN", "program": "dft", "energy_above_hull_meV_per_atom": 83}, "notes_on_the_results": {"notes": ["By their coarse meshes of k-points, the list's energies can be several meV off.", "The polarisation is averaged over about 0.1 eV, and is negative since it favours the minority spin.", "The magnetic order is undecided, since the lowest states are too close to rank with confidence. One of them has opposed spins and no net moment, and the values are for another. Spins are opposed in all of the Ni6–V1 pairs at 2.41 Å and in all of the Ni7–V2 pairs at 2.43 Å. DFT often gives a metal weak moments that the real one lacks, so this one's may not be real.", "This is the lowest state found from 47 collinear starts. The list's distances and energies, per magnetic atom, are from rougher runs with fewer k-points, on the structure relaxed from parallel spins. Some spins of a parallel start turned over by themselves, so there is no relaxed parallel state to compare with. The list leaves out further states, from +3.8 up. The atoms that count as magnetic here are all of the V and 7/8 of the Ni."]}}